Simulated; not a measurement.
{"formula": "Sr2OsO5", "space_group": "Pnma", "property": "band gap", "method": {"name": "HSE06, without phonons or spin–orbit coupling", "program": "dft", "known_error": "In our one test on a magnet of a 4d or 5d metal HSE06's gap was about 2 eV wider than the measured one, and in 44 magnetic insulators of 3d metals it missed by 0.7 eV on average."}, "notes": ["Whether the gap is direct is judged in the zone of the magnetic cell, which is twice as large as the crystal's primitive cell and folds its bands.", "HSE06 with spin–orbit coupling isn't set up here for magnets.", "Spin–orbit coupling, which is left out, may change this gap.", "An atomic sphere holds only a third to three quarters of a 4d or 5d ion's spin.", "The remaining notes are on the crystal's structure and ground state.", "The ground state's band edges weren't searched for again with spin–orbit coupling, so its gap with that may be too wide. The ground state's two gaps alone don't show whether spin–orbit coupling has inverted the bands.", "The magnetic orders were compared without spin–orbit coupling, which is strong on Os, and can change which is lowest.", "r²SCAN can choose the wrong magnetic order, or give one to a crystal that really has none."], "caution": "Some of these results are doubtful; see the notes after them.", "values": {"band_gap_eV": 1.16, "gap_type": "direct", "least_direct_gap_eV": 1.16, "band_gap_with_spin_orbit_eV": null, "sizes_of_the_largest_moments_within_atomic_spheres_μB": {"Os": 0.8, "O": 0.23}}, "structure": {"cell": {"a": 7.198, "b": 5.419, "c": 11.087}, "sites": [["Sr", "4c", 0.0121, 0.25, 0.219], ["Sr", "4c", 0.3396, 0.25, 0.9169], ["Os", "4c", 0.3253, 0.25, 0.561], ["O", "4a", 0, 0, 0], ["O", "4c", 0.2151, 0.25, 0.3969], ["O", "4c", 0.4618, 0.25, 0.7064], ["O", "8d", 0.1678, 0.0019, 0.611]], "relaxed_in": "r²SCAN", "starting_structure": "a calculated one from the Materials Cloud three-dimensional crystals database, as copied in the data set Massive Atomic Diversity"}, "ground_state": {"method": "r²SCAN", "program": "dft", "energy_above_hull_meV_per_atom": 18, "band_gap_eV": 0.13, "band_gap_with_spin_orbit_eV": 0.06, "magnetic_order": "antiferromagnetic"}, "notes_on_the_results": {"notes": ["HSE06's state is the lower of two that were found with the d or f orbitals filled differently, by 10 meV per atom.", "HSE06 can hold up moments and open a false gap in a compound of a 4d or 5d metal that is really a metal, as many ruthenates and molybdates are.", "The remaining notes are on the crystal's structure and ground state.", "The crystal lies 18 meV per atom above another structure of this formula, one from our own calculations in space group C2/m.", "In its magnetic order, a distortion strains the crystal by up to 0.2% and shifts atoms by up to 0.06 Å, which is averaged out in the structure that is given."]}, "run_times": {"this_property": ["HSE06 single point with band energies (64 atoms, 8 k-points, bands at 3 k-points, spin-polarised): 3.0 min on 32 vCPUs (AMD EPYC).", "PBEsol+U single point, 6 runs (64 atoms, 4 k-points, spin-polarised): 9 to 22 s each on 16 vCPUs (AMD EPYC), summing to 98 s.", "PBEsol+U search for the lowest filling of the orbitals (64 atoms, 4 k-points, spin-polarised, light settings): 7.7 min on 16 vCPUs (AMD EPYC).", "HSE06 single point with band energies, 2 runs (64 atoms, 8 k-points, spin-polarised): 2.6 h (bands at 3 k-points) and 3.0 h (bands at 7 k-points) on 32 vCPUs (AMD EPYC).", "Together these used 183 vCPU-hours."]}}